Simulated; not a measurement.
{"formula": "SmBiW2O9", "space_group": "Pnma", "property": "the gap in a hybrid made for molecules, with unscreened exchange at long range", "method": {"name": "a long-range corrected hybrid, starting from the crystal as relaxed in r²SCAN", "program": "dft", "settings": {"hybrid": "LC-wPBE"}, "run_in": "LC-ωPBE", "as_run": ["The DFT code calculated the crystal as relaxed in r²SCAN, with no atom moved, in LC-ωPBE, which has no exact exchange at short range and 100% at long range, on PBE."], "in_general": "CAM-B3LYP (Yanai et al., 2004) and LC-ωPBE (Vydrov and Scuseria, 2006) lack a crystal's screening. Spin–orbit coupling and zero-point motion are left out. Allowing for those, in our tests CAM-B3LYP's gaps were 1 to 3 eV too wide in semiconductors and main-group oxides, and LC-ωPBE's 4 to 5, reaching 5 and 7 with partly filled d shells. CAM-B3LYP was within about 1 eV in alkali halides and alkaline-earth fluorides. The DFT code gives the levels and the moments. Our own scripts find the band edges, taking levels between the k-mesh's points from a like hybrid of shorter range.", "caveats": ["The 4f electrons of Sm are held in the core, so these bands lack their levels, some of which may really lie inside a gap.", "Spin–orbit coupling, which is left out, may narrow this gap. In our tests on 266 insulators with bismuth, pooled over methods from PBE and r²SCAN to hybrids and G₀W₀, it took 0.45 eV off the gap in the median, and up to 1.7.", "Our PAW files hold the 4f electrons of Sm in the core, as those of a trivalent ion, so its 4f moments and levels are left out unless a method treats that shell by name."]}, "notes": ["The DFT code calculated the crystal as relaxed in r²SCAN, with no atom moved, in LC-ωPBE, which has no exact exchange at short range and 100% at long range, on PBE.", "The 4f electrons of Sm are held in the core, so these bands lack their levels, some of which may really lie inside a gap."], "structure": {"cell": {"a": 32.444, "b": 5.67, "c": 4.005}, "sites": [["Sm", "4c", 0.167, 0.25, 0.2313], ["Bi", "4c", 0.0273, 0.25, 0.8032], ["W", "4c", 0.2938, 0.25, 0.2962], ["W", "4c", 0.422, 0.25, 0.7955], ["O", "4c", 0.24, 0.25, 0.2226], ["O", "4c", 0.2978, 0.25, 0.7402], ["O", "4c", 0.4277, 0.25, 0.2397], ["O", "8d", 0.0284, 0.5228, 0.2332], ["O", "8d", 0.1114, 0.5041, 0.2325], ["O", "8d", 0.1789, 0.0237, 0.7271]], "relaxed_in": "r²SCAN", "starting_structure": "a measured one from the Crystallography Open Database"}, "values": {"band_gap_by_LC-ωPBE_in_eV": 9.45}, "notes_on_the_results": {"notes": ["Band gap (LC-ωPBE): 9.45 eV, indirect, from a point near k = (0, 0.31, 0) to a point near k = (0, 0, 0.41). The least direct gap is 9.67 eV, at a point near k = (0, 0, 0.44). Spin–orbit coupling, which is left out, may narrow this gap. In our tests on 266 insulators with bismuth, pooled over methods from PBE and r²SCAN to hybrids and G₀W₀, it took 0.45 eV off the gap in the median, and up to 1.7. r²SCAN's own gap is 3.50 eV, from a point near k = (0.35, 0.35, 0.5) to Γ, and its least direct gap is 3.67 eV. Here k is in the reciprocal axes of the conventional cell."]}, "run_times": {"this_calculation": ["LC-ωPBE single point (52 atoms, 18 k-points): 7.1 min on 32 vCPUs (Intel Xeon).", "The DFT code, double-range-separated hybrid single point with band energies (52 atoms, 18 k-points, bands at 11 k-points): 14 min on 32 vCPUs (AMD EPYC).", "Together these used 11 vCPU-hours."]}}